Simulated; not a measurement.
{"formula": "Ba6Bi2PN", "space_group": "P2_1/c", "property": "orbital make-up of the electronic states", "method": {"name": "r²SCAN+rVV10, with Löwdin's projections of the states", "program": "our DFT code", "known_error": "In our tests on 61 crystals, our DFT code and VASP agreed within 0.05 eV on a centre and 1 point on a share nine times in ten, but another choice of orbitals often changes a share by 10 to 60% of itself, and typically moves a centre by 0.1 eV, or by 0.3 for an early metal's d and 0.7 for a metal's p."}, "notes": ["Our DFT code projects the states on free atoms' orbitals, made orthogonal by Löwdin's method, and our own script averages over energy, so counts and shares are approximate.", "A shell's centre is the mean energy of the middle 80% of its filled states, over all its element's atoms, and its marks are the means around their 10% and 90% points. Its count includes its share of the bonds, so a formally empty shell has one too.", "What a shell has below the lowest energy that is counted, as in the 2s bands of N, O and F, is left out, so its count can be short.", "Energies are from the valence-band top, and states are counted down to −12 eV, or −17 for Ba 5p and Bi 6s. A shell may have gaps between its marks, so its centre is a mean and needn't be a level. Weight in a distant band can pull a mark far out, and the centre too.", "The shares of the highest filled and the lowest empty state are means over any states that are degenerate with them. Those within 0.3 eV can differ, since a flatter band nearby can outweigh that state.", "The rest of the states lies in shells that aren't named, such as most elements' outer s, or in no orbital, as between the atoms. Most metals' empty p shells aren't projected on, so their neighbours' counts and shares take in part of that weight.", "The empty d shell of Ba is projected on for the shares, and not for the counts.", "The d shell of Ba is wide enough to take in part of the neighbours' states, so its weight in the filled states can be too high.", "These states are calculated without spin–orbit coupling, which would split Ba 5p and Bi 6p."], "caution": "The crystal's structure or ground state is in some doubt; see the notes after the results.", "values": {"filled_shells": {"Ba 5p": {"electrons_per_atom": 6.0, "centre_eV": -13.44, "lower_mark_eV": -13.9, "upper_mark_eV": -12.8}, "Bi 6s": {"electrons_per_atom": 1.8, "centre_eV": -9.7, "lower_mark_eV": -10.0, "upper_mark_eV": -9.7}, "Bi 6p": {"electrons_per_atom": 4.8, "centre_eV": -1.19, "lower_mark_eV": -1.8, "upper_mark_eV": -0.8}, "P 3p": {"electrons_per_atom": 4.9, "centre_eV": -0.92, "lower_mark_eV": -1.8, "upper_mark_eV": -0.3}, "N 2p": {"electrons_per_atom": 4.8, "centre_eV": -0.94, "lower_mark_eV": -1.7, "upper_mark_eV": -0.3}}, "shares_within_0.3_eV_of_the_valence_band_top_percent": {"P 3p": 38, "N 2p": 35, "Ba 5d": 15, "Bi 6p": 4, "the rest": 8}, "shares_within_0.3_eV_of_the_conduction_band_bottom_percent": {"Ba 5d": 85, "Bi 6s": 2, "Bi 6p": 2, "the rest": 11}, "shares_of_the_highest_filled_state_percent": {"N 2p": 45, "P 3p": 41, "Ba 5d": 4, "the rest": 9}, "shares_of_the_lowest_empty_state_percent": {"Ba 5d": 90, "Bi 6p": 2, "the rest": 9}}, "structure": {"cell": {"a": 8.05, "b": 8.225, "c": 14.046, "beta": 124.76}, "sites": [["Ba", "4e", 0.1934, 0.0185, 0.2644], ["Ba", "4e", 0.2566, 0.6919, 0.0375], ["Ba", "4e", 0.3485, 0.219, 0.0385], ["Bi", "4e", 0.262, 0.0455, 0.7505], ["P", "2a", 0, 0, 0], ["N", "2d", 0.5, 0, 0.5]], "relaxed_in": "r²SCAN+rVV10", "starting_structure": "a calculated one from the Alexandria database"}, "ground_state": {"method": "r²SCAN+rVV10", "program": "our DFT code", "energy_above_hull_meV_per_atom": 60, "magnetic_order": "none"}, "notes_on_the_results": {"notes": ["The highest energy at which Ba 5p holds most of the states is −12.95 eV, and the next band begins 1.70 eV above that.", "The remaining notes are on the crystal's structure and ground state.", "Spin–orbit coupling narrows the gap in r²SCAN+rVV10 little, if at all. In our tests on such compounds of Pb, Bi or Po, that gap was typically 20 to 30% narrower than HSE06's, which may itself be too wide."]}, "run_times": {"this_property": ["Our DFT code, r²SCAN+rVV10 single point with density of states, 2 runs (20 atoms, 48 k-points, 245-point k-mesh for the density of states): 79 s to 1.8 min each on 16 vCPUs.", "Of these, the runs added for the analysis of the shells (methods run: r²SCAN+rVV10) used 21 vCPU-minutes.", "Of these, the runs added for the analysis of the band edges (methods run: r²SCAN+rVV10) used 28 vCPU-minutes.", "A calculation may also rest on runs that weren't added for it."]}}